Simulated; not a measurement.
{"formula": "Cs2B12Cl12", "space_group": "R-3", "property": "phonon spectrum", "method": {"name": "harmonic phonons by finite displacements in r²SCAN", "program": "The DFT code for the forces and phonopy 4.13 for the interpolation, with our own scripts for the force constants and sums", "known_error": "In our tests of r²SCAN on insulators without moments, the highest optical frequency at Γ, without any longitudinal shift, was typically 1.3% from the measured one (91 crystals) and the entropy at 298 K 1.2% (62), with nine in ten within about 6 and 4%, but one soft polar mode was 30% too low."}, "notes": ["The force constants are from frozen waves at 2 distinct wavevectors, on a superlattice that is at least 18 Å across.", "The LO–TO splitting is from Born charges and ε∞ found by perturbation theory with r²SCAN.", "The sums over the modes are given whether or not the crystal survives to each temperature, and leave out anharmonicity and thermal expansion.", "An instability between the calculated wavevectors could be missed, as could a weak one to a uniform strain.", "The Debye temperature is that of a Debye spectrum with the same mean frequency, and can lie far from the usual one, which rests on the sound waves.", "The dispersion's lines are in the reciprocal axes of the conventional cell, and run from Γ up to the wave that doubles the primitive cell. A point with * is interpolated, which is least sure for the lowest branches, and can make a real mode imaginary. At ζ = 0 the longitudinal modes have their shift for that direction. Only the lowest and the highest modes are listed, and … stands for the rest.", "Wavevectors q are in the reciprocal axes of the conventional cell.", "The remaining notes are on the crystal's structure and ground state.", "The gap in r²SCAN is typically 20 to 30% too narrow, by our tests."], "structure": {"cell": {"a": 9.601, "c": 45.964}, "sites": [["Cs", "6c", 0, 0, 0.1266], ["Cs", "6c", 0, 0, 0.2902], ["B", "18f", 0.0214, 0.1166, 0.5294], ["B", "18f", 0.0301, 0.911, 0.9707], ["B", "18f", 0.0349, 0.1876, 0.493], ["B", "18f", 0.0484, 0.8556, 0.007], ["Cl", "18f", 0.0188, 0.7383, 0.1818], ["Cl", "18f", 0.0359, 0.2715, 0.6518], ["Cl", "18f", 0.0436, 0.2409, 0.5601], ["Cl", "18f", 0.0619, 0.8169, 0.9397]], "relaxed_in": "r²SCAN", "starting_structure": "a calculated one from the Materials Project"}, "values": {"has_imaginary_modes": false, "highest_frequency_cm-1": 1053, "optical_frequencies_at_gamma_cm-1": [21, 21, 27, 28, 35, 35, 39, 39, 41, 45, 47, 47, 48, 48, 52, 52, 52, 55, 55, 56, 57, 114, 114, 115, 115, 115, 119, 123, 124, 124, 124, 124, 125, 125, 125, 126, 127, 129, 129, 130, 130, 131, 131, 131, 133, 133, 134, 134, 134, 135, 137, 137, 137, 140, 140, 143, 144, 160, 160, 161, 161, 162, 164, 293, 293, 295, 295, 295, 296, 296, 297, 300, 300, 301, 305, 327, 328, 328, 328, 329, 329, 437, 437, 437, 438, 438, 440, 539, 539, 540, 540, 540, 545, 599, 599, 600, 600, 601, 603, 603, 603, 603, 603, 708, 714, 714, 718, 719, 719, 721, 721, 724, 724, 747, 747, 748, 749, 749, 753, 756, 759, 775, 781, 790, 790, 791, 793, 793, 796, 940, 943, 943, 947, 947, 947, 989, 989, 992, 992, 992, 994, 994, 994, 995, 995, 1036, 1037, 1037, 1038, 1038, 1046, 1052, 1053], "frequencies_at_zone_boundary_cm-1": {"q = (0, 1/2, 1)": [18, 19, 22, 24, 26, 27, 30, 33, 37, 38, 39, 41, 44, 46, 46, 47, 49, 52, 52, 53, 54, 57, 57, 59, 114, 115, 116, 117, 118, 119, 122, 122, 123, 123, 124, 124, 125, 125, 127, 128, 128, 129, 129, 130, 130, 130, 131, 133, 134, 134, 135, 135, 136, 137, 137, 138, 140, 141, 143, 144, 160, 161, 163, 164, 165, 166, 292, 293, 293, 293, 294, 294, 295, 295, 296, 298, 300, 302, 328, 328, 329, 330, 331, 332, 436, 437, 437, 438, 438, 439, 540, 540, 541, 542, 544, 544, 600, 600, 600, 600, 601, 603, 603, 603, 604, 604, 707, 714, 714, 716, 718, 719, 721, 721, 723, 724, 747, 747, 748, 749, 749, 753, 756, 759, 775, 781, 790, 790, 791, 793, 794, 796, 942, 944, 945, 947, 948, 949, 986, 988, 988, 989, 990, 993, 995, 995, 996, 999, 1036, 1037, 1039, 1039, 1045, 1047, 1052, 1053]}, "dispersion_cm-1": {"(ζ, 0, 0)": {"ζ = 0": [0, 0, 0, 21, 22, 27, 28, 35, 35, 39, 39, 41, 45, 47, 47, 48, 51, 52, 52, 55, 55, 56, "…", 1038, 1046, 1047, 1052, 1053], "ζ = 3/4*": [15, 16, 20, 21, 25, 27, 28, 36, 37, 38, 39, 40, 41, 45, 46, "…", 1040, 1045, 1046, 1052, 1053], "ζ = 3/2": [18, 19, 22, 24, 26, 27, 30, 33, 37, 38, 39, 41, 44, 46, 46, "…", 1039, 1045, 1047, 1052, 1053]}, "(ζ, ζ, 0)": {"ζ = 0": [0, 0, 0, 21, 22, 27, 28, 35, 35, 39, 39, 41, 45, 47, 47, 48, 51, 52, 52, 55, 55, 56, "…", 1038, 1046, 1047, 1052, 1053], "ζ = 1/3*": [20, 23, 25, 27, 27, 30, 31, 33, 33, 35, 38, 41, 43, 46, 46, "…", 1042, 1043, 1043, 1052, 1053], "ζ = 1/2": [18, 19, 22, 24, 26, 27, 30, 33, 37, 38, 39, 41, 44, 46, 46, "…", 1039, 1045, 1047, 1052, 1053]}, "(0, 0, ζ)": {"ζ = 0": [0, 0, 0, 21, 21, 28, 28, 35, 35, 39, 39, 41, 45, 47, 47, 48, 48, 52, 52, 52, 55, 55, 56, 63, "…", 1038, 1038, 1045, 1047, 1052, 1053], "ζ = 3/4*": [7, 7, 10, 19, 19, 25, 29, 36, 36, 39, 39, 40, 45, 47, 47, 49, 49, 51, 52, 52, 55, 55, 57, "…", 1037, 1037, 1045, 1047, 1052, 1053], "ζ = 3/2*": [13, 13, 14, 14, 18, 21, 29, 38, 38, 38, 38, 40, 45, 47, 47, 49, 49, 51, 51, 51, 55, 55, 60, "…", 1037, 1037, 1045, 1047, 1052, 1053]}}, "density_of_states": {"bin_width_cm-1": 100, "percent_of_modes": [15, 27, 7, 5, 4, 6, 4, 17, 0, 10, 5]}, "mean_frequency_cm-1": 432, "mean_frequency_by_element_cm-1": {"Cs": 44, "B": 736, "Cl": 193}, "debye_temperature_of_the_mean_frequency_K": 829, "widest_gap_cm-1": 144, "branch_groups": [{"branches": 24, "range_cm-1": [0, 63], "kinetic_energy_percent": {"Cs": 49, "Cl": 43}}, {"branches": 36, "range_cm-1": [114, 144], "kinetic_energy_percent": {"Cl": 99}}, {"branches": 6, "range_cm-1": [160, 166], "kinetic_energy_percent": {"Cl": 86, "B": 14}}, {"branches": 12, "range_cm-1": [292, 305], "kinetic_energy_percent": {"Cl": 89, "B": 11}}, {"branches": 6, "range_cm-1": [327, 332], "kinetic_energy_percent": {"Cl": 94}}, {"branches": 6, "range_cm-1": [436, 440], "kinetic_energy_percent": {"B": 93}}, {"branches": 6, "range_cm-1": [539, 545], "kinetic_energy_percent": {"B": 65, "Cl": 35}}, {"branches": 10, "range_cm-1": [599, 604], "kinetic_energy_percent": {"B": 99}}, {"branches": 10, "range_cm-1": [707, 724], "kinetic_energy_percent": {"B": 92}}, {"branches": 8, "range_cm-1": [747, 759], "kinetic_energy_percent": {"B": 100}}, {"branches": 1, "range_cm-1": [775, 775], "kinetic_energy_percent": {"B": 100}}, {"branches": 1, "range_cm-1": [781, 781], "kinetic_energy_percent": {"B": 100}}, {"branches": 6, "range_cm-1": [790, 796], "kinetic_energy_percent": {"B": 100}}, {"branches": 6, "range_cm-1": [940, 949], "kinetic_energy_percent": {"B": 94}}, {"branches": 10, "range_cm-1": [986, 999], "kinetic_energy_percent": {"B": 97}}, {"branches": 8, "range_cm-1": [1036, 1053], "kinetic_energy_percent": {"B": 95}}], "zero_point_energy_meV_per_atom": 80.4, "vibrational_free_energy_meV_per_atom": {"50 K": 79, "100 K": 76, "200 K": 61, "298 K": 40, "600 K": -58, "1000 K": -241}, "vibrational_entropy_J_per_K_mol_atoms": {"50 K": 4.5, "100 K": 9.8, "200 K": 17.8, "298 K": 24.0, "600 K": 37.7, "1000 K": 49.5}, "isochoric_heat_capacity_J_per_K_mol_atoms": {"50 K": 5.7, "100 K": 9.5, "200 K": 13.8, "298 K": 17.1, "600 K": 21.9, "1000 K": 23.7}, "isochoric_specific_heat_at_298_K_J_per_g_K": 0.54, "mean_on_site_force_constant_N_per_m": {"Cs": 17, "B": 381, "Cl": 131}, "rms_displacement_along_one_axis_at_298_K_Å": {"Cs": 0.222, "B": 0.17, "Cl": 0.21}, "rms_displacement_along_one_axis_at_0_K_Å": {"Cs": 0.058, "B": 0.06, "Cl": 0.068}, "rms_displacement_by_axis_at_298_K_Å": {"Cs": {"c": 0.234, "perpendicular to c": 0.216}, "B": {"c": 0.177, "perpendicular to c": 0.166}, "Cl": {"c": 0.21, "perpendicular to c": 0.21}}}, "ground_state": {"method": "r²SCAN", "program": "dft", "energy_above_hull_meV_per_atom": 0, "magnetic_order": "none"}, "notes_on_the_results": {"notes": ["The optical frequencies at Γ are without the shift of the longitudinal modes, which takes none above the highest.", "The zone's boundary is listed only where a wave doubles the cell. The softest mode there has 57% of its kinetic energy on Cl and 39% on Cs. Cl moves furthest."]}, "run_times": {"this_property": ["r²SCAN single point, 133 runs: from 8 s (52 atoms, 16 k-points) to 1.7 min (104 atoms, 8 k-points) on 16 vCPUs, summing to 84 min.", "r²SCAN DFPT permittivity and Born charges with their ground state (52 atoms, 16 k-points, further k-points of its own for the field's response): 26 s on 16 vCPUs (AMD EPYC).", "phonopy, phonon spectrum and thermal properties from given force constants (52 atoms): 17 s on 4 vCPUs (AMD EPYC).", "phonopy, phonon density of states from given force constants (52 atoms): 5 s on 4 vCPUs (AMD EPYC).", "phonopy, phonon dispersion from given force constants (52 atoms): 2 s on 4 vCPUs (AMD EPYC).", "Together these used 23 vCPU-hours."]}}